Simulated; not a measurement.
{"formula": "RbIBr3", "space_group": "Pmmn", "property": "plasma frequency and Fermi velocity", "method": {"name": "r²SCAN+rVV10", "program": "The DFT code and BoltzTraP2 26.3.1", "known_error": "In our tests on 28 metals, its plasma frequencies missed the measured ones by 13% in the median and were mostly too high, most of all in the magnets Fe and FeSn, at 1.7 and 2.6 times the measured."}, "notes": ["BoltzTraP2 interpolated the bands from 1176 irreducible k-points. The sums over the Fermi surface are at 300 K, without spin–orbit coupling. The plasma frequency is Drude's, unscreened. All electrons are taken to have one mean free path λ, which isn't calculated. Correlations that make electrons heavier are left out."], "caution": "Some of these results are doubtful; see the notes after them.", "values": {"plasma_frequency_eV": 3.18, "rms_fermi_velocity_1e5_m_per_s": 12.0, "resistivity_times_mean_free_path_1e-16_ohm_m2": 58.0, "lowest_plasma_frequency_eV": 0.04, "highest_plasma_frequency_eV": 5.51, "resistivity_times_mean_free_path_along_best_axis_1e-16_ohm_m2": 19.3, "resistivity_times_mean_free_path_along_worst_axis_1e-16_ohm_m2": null}, "structure": {"origin_choice": 2, "cell": {"a": 6.918, "b": 8.664, "c": 6.078}, "sites": [["Rb", "2a", 0.25, 0.25, 0.104], ["I", "2b", 0.25, 0.75, 0.5931], ["Br", "2b", 0.25, 0.75, 0.0931], ["Br", "4e", 0.25, 0.0596, 0.609]], "relaxed_in": "r²SCAN+rVV10", "starting_structure": "a calculated one from the Alexandria database"}, "ground_state": {"method": "r²SCAN+rVV10", "program": "dft", "energy_above_hull_meV_per_atom": 61, "magnetic_order": "none"}, "notes_on_the_results": {"notes": ["The plasma frequency is 5.51 eV along c, 0.11 along b and 0.04 along a, with a root mean square of 3.18. On their own k-mesh, these sums have 0.098 states per eV and atom at the Fermi level.", "The resistivity times λ is 19.3 × 10⁻¹⁶ Ω m² along c, 45000 along b and over 100000 along a, with a harmonic mean of 58.0. A product of over 999 isn't given as a value, since it is only rough, and the k-mesh's noise can make it far too low.", "A plasma frequency under 0.2 eV may be mostly the k-mesh's noise.", "Its free electrons move almost only along one direction. Such a metal often opens a gap by a Peierls distortion, which needs a larger cell or less symmetry than the relaxation allows.", "The remaining notes are on the crystal's structure and ground state.", "The crystal's relaxation began in space group P2_1/m with 10 atoms in the primitive cell, and ended within 0.03 Å of the higher symmetry of space group Pmmn.", "Another structure of this formula, one from Alexandria in space group Pmmn too but with its atoms arranged differently, lies 5 meV per atom below the crystal.", "In our runs, under 1% of the halogen-rich crystals that began from a measured structure were metals without moments. So the real crystal may distort, split its valences or take moments, and have a gap, though HSE06 seldom opened one in such a metal's own structure."]}, "run_times": {"this_property": ["r²SCAN+rVV10 single point with band energies, 7 runs (10 atoms, 144 k-points): from 12 s (bands at 171 k-points) to 61 s (bands at 1,176 k-points) on 16 vCPUs (Intel Xeon), summing to 3.0 min.", "BoltzTraP2, band interpolation and Boltzmann transport, 4 runs (10 atoms, 2 bands): from 2 s (65 irreducible k-points) to 6 s (1,176 irreducible k-points) on 4 vCPUs (AMD EPYC), summing to 12 s.", "Together these used 50 vCPU-minutes."]}}